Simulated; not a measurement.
{"formula": "LiRh3", "space_group": "Imm2", "property": "orbital make-up of the electronic states", "method": {"name": "r²SCAN, with Löwdin's projections of the states", "program": "our DFT code", "known_error": "In our tests on 61 crystals, our DFT code and VASP agreed within 0.05 eV on a centre and 1 point on a share nine times in ten, but another choice of orbitals often changes a share by 10 to 60% of itself, and typically moves a centre by 0.1 eV, or by 0.3 for an early metal's d and 0.7 for a metal's p."}, "notes": ["Our DFT code projects the states on free atoms' orbitals, made orthogonal by Löwdin's method, and our own script averages over energy, so counts and shares are approximate.", "A shell's centre is the mean energy of the middle 80% of its filled states, over all its element's atoms, and its marks are the means around their 10% and 90% points. Its count includes its share of the bonds, so a formally empty shell has one too.", "Energies are from the Fermi level, and states are counted down to −12 eV. A shell may have gaps between its marks, so its centre is a mean and needn't be a level. Weight in a distant band can pull a mark far out, and the centre too.", "Densities of states are of both spins, and are converged to about 5%, except beside narrow peaks and in dips. Those at the Fermi level are averaged over about 0.1 eV, so beside a steep edge they take in its tail.", "The rest of the states lies in shells that aren't named, such as most elements' outer s, or in no orbital, as between the atoms. Most metals' empty p shells aren't projected on, so their neighbours' counts and shares take in part of that weight."], "caution": "The crystal's structure or ground state is in some doubt; see the notes after the results.", "structure": {"cell": {"a": 2.653, "b": 8.577, "c": 4.649}, "sites": [["Li", "2a", 0, 0, 0], ["Rh", "2b", 0, 0.5, 0.0105], ["Rh", "4d", 0, 0.2445, 0.3164]], "relaxed_in": "r²SCAN", "starting_structure": "a calculated one from the Materials Project"}, "values": {"filled_shells": {"Rh 4d": {"electrons_per_atom": 8.2, "centre_eV": -2.65, "lower_mark_eV": -4.8, "upper_mark_eV": -0.6}}, "states_at_the_fermi_level_per_eV_per_atom": 0.8, "mean_states_per_eV_per_atom_in_ranges_from_the_fermi_level": {"−1.5 to 0 eV": 1.32, "−0.3 to 0 eV": 0.94, "0 to 0.3 eV": 0.66, "0 to 1.5 eV": 0.7}, "shares_at_the_fermi_level_percent": {"Rh 4d": 92, "the rest": 8}, "states_at_the_fermi_level_per_eV_per_atom_of_its_element": {"Rh 4d": 0.98}}, "ground_state": {"method": "r²SCAN", "program": "our DFT code", "energy_above_hull_meV_per_atom": 0, "magnetic_order": "none"}, "notes_on_the_results": {"notes": ["Within 1.5 eV of the Fermi level the density of states, per eV and atom and averaged over about 0.1 eV, is highest (1.69) at −1.20 eV. Within 1.5 eV of the Fermi level it is lowest (0.26) at the upper end of that range.", "The remaining notes are on the crystal's structure and ground state.", "Learned potentials relaxed some other structures of this formula and put them higher, and DFT didn't calculate them, so one may still be lower."]}, "run_times": {"this_property": ["Our DFT code, r²SCAN single point with density of states (4 atoms, 14×14×14 k-mesh, 26×26×26 k-mesh for the density of states): 35 s on 16 vCPUs (AMD EPYC)."]}}